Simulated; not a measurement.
{"series": "A free film of a compound in the phase tetragonal (P4₂/nmc) with (100) faces, 8 layers of cations thick, with its lattice free, bare", "what_changes": "the compound", "about": "These values are gathered from the members' own records, and the series may have further members that aren't given here. A pair of members is compared in the methods that have both. The methods disagree on it if two put it in opposite orders, each by more than any stated margin, and it's otherwise too close to tell if one is within that margin. Signs are counted likewise. A percentage is null where the mean size is within the margin. Agreement between methods doesn't show that they're right.", "quantities": [{"quantity": "the film's energy over the compound's usual crystal, in meV per cation", "methods_and_checks": ["Single points, in VASP unless another code is named, on r²SCAN+rVV10 structures that the learned potential PET-MAD searched, at 0 K with static nuclei. One-shot HSE06 is HSE06's energy and levels on r²SCAN+rVV10's orbitals, without self-consistency. r²SCAN+rVV10's bare surface energies, as means over Wulff shapes, against 17 measured on oxides, nearly all by calorimetry on powders: 28% off on average (our mark is 25%), and 7 are too large in size; the changes between them are 79% off (mark 50%), and 37 of 49 go the right way. This missed our marks. The measurements disagree too: monoclinic ZrO2 has 3.45 J/m² by its heat of solution (Radha et al., 2009), and 1.93 by that of adsorbing water (Drazin and Castro, 2015). r²SCAN+rVV10's shifts of the outer atoms, against 18 from diffraction on TiO2, Al2O3, MgO and ZnO: 64% off on average (our mark is 40%), and 12 are too large in size; 16 of 18 have the right sign. This missed our marks. A search with twice the effort, from another seed, found a lower form, by over 0.02 J/m², in 0 of 40 bare films that keep their phase. The largest gain was 0.00 J/m², or 0% of their mean surface energy. The records give the forms so found, but a film with no such start may have missed as much."], "members": [{"member": "HfO2", "note": "It has left its phase, as it was cut. DFT relaxed no start in that phase.", "r²SCAN+rVV10": 456.8, "r²SCAN": 393.4, "PBEsol": 350.6, "LDA": 401.1, "one-shot HSE06": 353.3, "HSE06": 351.4}, {"member": "ZrO2", "note": "It has left its phase, as it was cut. DFT relaxed no start in that phase.", "r²SCAN+rVV10": 409.2, "r²SCAN": 349.4, "PBEsol": 310.2, "LDA": 362.3, "one-shot HSE06": 316.6, "HSE06": 315.3}, {"member": "Hf0.5Zr0.5O2", "note": "It has left its phase, as it was cut.", "r²SCAN+rVV10": 432.5, "r²SCAN": 370.8, "PBEsol": 330.1, "LDA": 381.7, "one-shot HSE06": 334.4, "HSE06": 332.7}], "agreement": {"margin": 3.0, "all methods": {"on_each_member's_sign": {"agree": 3, "disagree": 0}, "on_each_pair's_order": {"agree": 3, "disagree": 0}}, "r²SCAN against r²SCAN+rVV10": {"on_each_member's_sign": {"agree": 3, "disagree": 0}, "on_each_pair's_order": {"agree": 3, "disagree": 0}, "mean_difference": -61.6, "mean_absolute_difference_as_percent_of_the_mean_size": 14.2, "mean_absolute_difference_in_changes_between_members_as_percent_of_their_mean_size": 7.6}, "PBEsol against r²SCAN+rVV10": {"on_each_member's_sign": {"agree": 3, "disagree": 0}, "on_each_pair's_order": {"agree": 3, "disagree": 0}, "mean_difference": -103.0, "mean_absolute_difference_as_percent_of_the_mean_size": 23.7, "mean_absolute_difference_in_changes_between_members_as_percent_of_their_mean_size": 15.1}, "LDA against r²SCAN+rVV10": {"on_each_member's_sign": {"agree": 3, "disagree": 0}, "on_each_pair's_order": {"agree": 3, "disagree": 0}, "mean_difference": -51.1, "mean_absolute_difference_as_percent_of_the_mean_size": 11.8, "mean_absolute_difference_in_changes_between_members_as_percent_of_their_mean_size": 18.5}, "one-shot HSE06 against r²SCAN+rVV10": {"on_each_member's_sign": {"agree": 3, "disagree": 0}, "on_each_pair's_order": {"agree": 3, "disagree": 0}, "mean_difference": -98.1, "mean_absolute_difference_as_percent_of_the_mean_size": 22.7, "mean_absolute_difference_in_changes_between_members_as_percent_of_their_mean_size": 22.9}, "HSE06 against r²SCAN+rVV10": {"on_each_member's_sign": {"agree": 3, "disagree": 0}, "on_each_pair's_order": {"agree": 3, "disagree": 0}, "mean_difference": -99.7, "mean_absolute_difference_as_percent_of_the_mean_size": 23.0, "mean_absolute_difference_in_changes_between_members_as_percent_of_their_mean_size": 24.2}}}, {"quantity": "the film's gap, in eV", "methods_and_checks": ["Single points, in VASP unless another code is named, on r²SCAN+rVV10 structures that the learned potential PET-MAD searched, at 0 K with static nuclei. One-shot HSE06 is HSE06's energy and levels on r²SCAN+rVV10's orbitals, without self-consistency. The crystals' ionisation energies in HSE06, one-shot or self-consistent, against 9 from photoemission on oxides and GaN: 7% off on average (our mark is 10%), and 3 are too large in size; the changes between them are 71% off (mark 50%), and 24 of 27 go the right way. This missed our marks. A search with twice the effort, from another seed, found a lower form, by over 0.02 J/m², in 0 of 40 bare films that keep their phase. The largest gain was 0.00 J/m², or 0% of their mean surface energy. The records give the forms so found, but a film with no such start may have missed as much. One-shot gaps are wider than self-consistent ones by 10% in TiO2, 32% in CeO2, and within 5% of them in our other compounds that had both."], "members": [{"member": "HfO2", "note": "It has left its phase, as it was cut. DFT relaxed no start in that phase.", "r²SCAN+rVV10": 4.7, "one-shot HSE06": 5.9, "HSE06": 5.81}, {"member": "ZrO2", "note": "It has left its phase, as it was cut. DFT relaxed no start in that phase.", "r²SCAN+rVV10": 4.4, "one-shot HSE06": 5.59, "HSE06": 5.5}, {"member": "Hf0.5Zr0.5O2", "note": "It has left its phase, as it was cut.", "r²SCAN+rVV10": 4.43, "one-shot HSE06": 5.63, "HSE06": 5.54}], "agreement": {"margin": 0.05, "all methods": {"on_each_member's_sign": {"agree": 3, "disagree": 0}, "on_each_pair's_order": {"agree": 2, "disagree": 0, "too_close_to_tell": 1}}, "one-shot HSE06 against r²SCAN+rVV10": {"on_each_member's_sign": {"agree": 3, "disagree": 0}, "on_each_pair's_order": {"agree": 2, "disagree": 0, "too_close_to_tell": 1}, "mean_difference": 1.2, "mean_absolute_difference_as_percent_of_the_mean_size": 26.5, "mean_absolute_difference_in_changes_between_members_as_percent_of_their_mean_size": 3.3}, "HSE06 against r²SCAN+rVV10": {"on_each_member's_sign": {"agree": 3, "disagree": 0}, "on_each_pair's_order": {"agree": 2, "disagree": 0, "too_close_to_tell": 1}, "mean_difference": 1.11, "mean_absolute_difference_as_percent_of_the_mean_size": 24.5, "mean_absolute_difference_in_changes_between_members_as_percent_of_their_mean_size": 3.3}}}, {"quantity": "the mean strain of the free lattice, in per cent", "methods_and_checks": ["Single points, in VASP unless another code is named, on r²SCAN+rVV10 structures that the learned potential PET-MAD searched, at 0 K with static nuclei. One-shot HSE06 is HSE06's energy and levels on r²SCAN+rVV10's orbitals, without self-consistency. It hasn't been checked against measurements. A search with twice the effort, from another seed, found a lower form, by over 0.02 J/m², in 0 of 40 bare films that keep their phase. The largest gain was 0.00 J/m², or 0% of their mean surface energy. The records give the forms so found, but a film with no such start may have missed as much."], "members": [{"member": "HfO2", "note": "It has left its phase, as it was cut. DFT relaxed no start in that phase.", "r²SCAN+rVV10": -0.81}, {"member": "ZrO2", "note": "It has left its phase, as it was cut. DFT relaxed no start in that phase.", "r²SCAN+rVV10": -0.65}, {"member": "Hf0.5Zr0.5O2", "note": "It has left its phase, as it was cut.", "r²SCAN+rVV10": -0.75}]}]}